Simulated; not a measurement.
{"formula": "C15H9NO6", "space_group": "P2_1/m", "property": "Bader charges", "method": {"name": "r²SCAN+rVV10, with Bader's analysis of the density", "program": "our DFT code", "known_error": "In our tests on over 100 crystals, our DFT code's and VASP's mean charges of an element differed by 0.01 e in the median, and by about 0.3 e at most, in perchlorates, where our DFT code's match a calculation with all the electrons."}, "notes": ["Sites are numbered by element in the order of the structure's list, and are given only where an element's atoms differ by 0.05 e or more.", "A Bader charge is not an oxidation state: in a salt it's usually smaller, and in an alloy it also counts how the atoms share the space.", "Our own script averages the atoms' charges, and gives any maximum of the density on a bond between two like atoms of a non-metal or metalloid to those atoms."], "caution": "The crystal's structure or ground state is in some doubt; see the notes after the results.", "structure": {"cell": {"a": 7.383, "b": 7.713, "c": 11.255, "beta": 94.1}, "sites": [["C", "2e", 0.0108, 0.25, 0.1583], ["C", "2e", 0.0238, 0.25, 0.8343], ["C", "2e", 0.031, 0.25, 0.0335], ["C", "2e", 0.2057, 0.25, -0.0038], ["C", "2e", 0.8711, 0.25, 0.2309], ["C", "2e", 0.9028, 0.25, 0.364], ["C", "2e", 0.914, 0.25, 0.9251], ["C", "4f", 0.181, 0.5928, 0.5735], ["C", "4f", 0.2735, 0.6591, 0.4714], ["C", "4f", 0.3586, 0.5664, 0.3853], ["C", "4f", 0.4429, 0.6593, 0.2991], ["H", "2e", 0.0029, 0.25, 0.7388], ["H", "2e", 0.1186, 0.25, 0.478], ["H", "2e", 0.1407, 0.25, 0.2101], ["H", "2e", 0.3375, 0.25, 0.0447], ["H", "2e", 0.7686, 0.25, 0.9169], ["H", "4f", 0.3592, 0.0737, 0.3855], ["H", "4f", 0.5116, 0.5908, 0.2313], ["O", "2e", 0.0919, 0.25, 0.3917], ["O", "2e", 0.2035, 0.25, 0.8776], ["O", "2e", 0.574, 0.25, 0.2697], ["O", "2e", 0.6372, 0.25, 0.0842], ["O", "4f", 0.1614, 0.0569, 0.603], ["N", "2e", 0.6854, 0.25, 0.1913]], "relaxed_in": "r²SCAN+rVV10", "starting_structure": "a measured one from the Crystallography Open Database"}, "values": {"mean_charges_e": {"C": 0.26, "H": 0.18, "O": -0.95, "N": 0.26}, "charges_of_unlike_sites_e": {"C1": 0.02, "C2": 0.36, "C3": 0.06, "C4": 0.49, "C5": 0.35, "C6": 0.56, "C7": 0.03, "C8": 1.05, "C9": -0.04, "C10": 0.0, "C11": -0.01, "H1": 0.17, "H2": 0.63, "H3": 0.13, "H4": 0.17, "H5": 0.12, "H6": 0.11, "H7": 0.08, "O1": -1.14, "O2": -1.15, "O3": -0.54, "O4": -0.51, "O5": -1.19}, "mean_basin_volumes_Å3": {"C": 10.0, "H": 5.5, "O": 16.1, "N": 7.9}}, "ground_state": {"method": "r²SCAN+rVV10", "program": "our DFT code", "energy_above_hull_meV_per_atom": 413, "magnetic_order": "none"}, "notes_on_the_results": {"notes": ["The basins leave out 5% of the cell, where the density is under 0.001 electrons per bohr³.", "The remaining notes are on the crystal's structure and ground state.", "Its volume ends 6% smaller than in the measured structure from which it began. The calculation leaves out thermal and zero-point expansion.", "In our tests on crystals of molecules, so narrow a gap in r²SCAN+rVV10 was typically 25 to 40% narrower than HSE06's, which may itself be too narrow."]}, "run_times": {"this_property": ["Our DFT code, r²SCAN+rVV10 single point with Bader charges (62 atoms, 60 k-points): 49 s on 16 vCPUs (Intel Xeon)."]}}